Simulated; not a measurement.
{"formula": "VPd8Cu2", "space_group": "C2/m", "property": "plasma frequency and Fermi velocity", "method": {"name": "r²SCAN", "program": "The DFT code and BoltzTraP2 26.3.1", "known_error": "In our tests on 28 metals, its plasma frequencies missed the measured ones by 13% in the median and were mostly too high, most of all in the magnets Fe and FeSn, at 1.7 and 2.6 times the measured."}, "notes": ["BoltzTraP2 interpolated the bands from 2799 irreducible k-points. The sums over the Fermi surface are at 300 K, without spin–orbit coupling. The plasma frequency is Drude's, unscreened. All electrons are taken to have one mean free path λ, which isn't calculated. Correlations that make electrons heavier are left out.", "These are the figures of the magnetic order that is given, and can change much with that order.", "The remaining notes are on the crystal's structure and ground state.", "r²SCAN can give a metal moments that are too large, or that the real one lacks, and can choose the wrong order."], "structure": {"cell": {"a": 13.706, "b": 3.904, "c": 6.077, "beta": 106.12}, "sites": [["V", "2a", 0, 0, 0], ["Pd", "4i", 0.0956, 0, 0.4532], ["Pd", "4i", 0.1807, 0, 0.9153], ["Pd", "4i", 0.3616, 0, 0.8128], ["Pd", "4i", 0.455, 0, 0.2686], ["Cu", "4i", 0.2738, 0, 0.3644]], "relaxed_in": "r²SCAN", "starting_structure": "a calculated one from the Alexandria database"}, "values": {"plasma_frequency_eV": 3.25, "rms_fermi_velocity_1e5_m_per_s": 2.64, "resistivity_times_mean_free_path_1e-16_ohm_m2": 15.4, "lowest_plasma_frequency_eV": 3.19, "highest_plasma_frequency_eV": 3.32, "resistivity_times_mean_free_path_along_best_axis_1e-16_ohm_m2": 14.4, "resistivity_times_mean_free_path_along_worst_axis_1e-16_ohm_m2": 16.4, "spin_polarisation_of_current_percent": -18}, "ground_state": {"method": "r²SCAN", "program": "dft", "energy_above_hull_meV_per_atom": 20, "magnetic_order": "ferromagnetic"}, "notes_on_the_results": {"notes": ["The plasma frequency is 3.32 eV at 23° from the normal to the ab plane, 3.25 at 2° from [10−1] and 3.19 along b, with a root mean square of 3.25.", "The resistivity times λ is 14.4 × 10⁻¹⁶ Ω m² along b, 15.4 at 7° from [10−1] and 16.4 at 28° from the normal to the ab plane, with a harmonic mean of 15.4.", "The mean plasma frequency is 2.08 eV for the majority spin and 2.50 eV for the minority spin, which add in squares. In these sums the two spins have 0.62 and 0.20 states per eV and atom, with root-mean-square velocities of 1.94 and 4.10 × 10⁵ m/s. With one relaxation time, the current's spin polarisation is 18%, in favour of the minority spin."]}, "run_times": {"this_property": ["r²SCAN single point with band energies, 16 runs (11 atoms, 640 k-points, spin-polarised): from 41 s (bands at 128 k-points) to 62 s (bands at 320 k-points) on 16 vCPUs (AMD EPYC), summing to 14 min.", "BoltzTraP2, band interpolation and Boltzmann transport, 4 runs (11 atoms): from 6 s (16 bands, 128 irreducible k-points) to 50 s (17 bands, 2,799 irreducible k-points) on 4 vCPUs (AMD EPYC), summing to 72 s.", "Together these used 3.8 vCPU-hours."]}}